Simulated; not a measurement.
{"formula": "Y3Pt", "space_group": "Cmcm", "property": "relaxed structure and formation energy", "method": {"name": "r²SCAN", "program": "dft", "known_error": "On alloys and other crystals with few anions or none in our tests, it missed measured formation enthalpies by 0.05 eV per atom and volumes by 1.5% on average. Its competing phases and elements may have used any of our builds. Put on one zero, their energies agreed within 0.13 meV per atom in nine of ten, but about one magnetic run in fifty ended in another state."}, "notes": ["A learned potential took the relaxation's first steps, and DFT finished it. No distortion of lower symmetry was looked for, except any that an order of spins or orbitals brings, so the crystal may be unstable against one.", "The values with spin–orbit coupling rest on a further run, with no atom moved and the spins started along c. All the others leave it out.", "The hull is built from a list of measured and predicted phases of these elements, in the same method. Most of those were relaxed by a learned potential and then loosely by DFT, which in a few left the potential's cell as it was.", "In our tests the cohesive energies of 22 transition metals missed by 0.4 eV per atom on average, and a compound carries its elements' errors in proportion.", "The states at the Fermi level are averaged over about 0.1 eV.", "A label such as Y1 counts that element's sites, in the structure's order.", "The formation energy is relative to hcp Y (ferromagnetic in r²SCAN, unlike the real metal; the moments lower that metal by about 40 meV per Y atom) and fcc Pt.", "r²SCAN can give a metal moments that are too large, or that the real one lacks, and can choose the wrong order."], "caution": "Some of these results are doubtful; see the notes after them.", "structure": {"cell": {"a": 3.746, "b": 12.435, "c": 9.621}, "sites": [["Y", "4c", 0, 0.0759, 0.25], ["Y", "8f", 0, 0.3603, 0.0669], ["Pt", "4c", 0, 0.7551, 0.25]], "relaxed_in": "r²SCAN", "before_relaxation": {"source": "a calculated one from the Alexandria database", "space_group": "Cmcm", "cell": {"a": 3.792, "b": 12.225, "c": 9.51}, "sites": [["Y", "4c", 0, 0.0724, 0.25], ["Y", "8f", 0, 0.3636, 0.0651], ["Pt", "4c", 0, 0.7575, 0.25]]}}, "values": {"formation_energy_eV_per_atom": -0.72, "energy_above_hull_meV_per_atom": 37, "cohesive_energy_eV_per_atom": 5.23, "band_gap_eV": 0.0, "states_at_fermi_level_per_eV_per_atom": 1.02, "unenhanced_sommerfeld_coefficient_mJ_per_K2_per_mol_of_atoms": 2.42, "density_g_per_cm3": 6.84, "volume_Å3_per_atom": 28.01, "magnetic_order": "ferromagnetic", "kind_of_order_is_decided_in_this_method": false, "net_moment_μB_per_formula_unit": 1.34, "formation_energy_with_spin_orbit_eV_per_atom": -0.713, "band_gap_with_spin_orbit_eV": 0.0, "states_at_fermi_level_with_spin_orbit_per_eV_per_atom": 0.99, "dimensions_of_bonding": 3, "is_polar": false, "nearest_neighbours_Å": {"Y–Pt": 2.89}, "neighbours": {"Y1": "2 Pt at 2.91 Å (80° apart) and 10 Y (4 at 3.66, 4 at 3.71 and 2 at 3.75 Å)", "Y2": "3 Pt (2 at 2.89 and 1 at 3.37 Å, the nearest two 81° apart) and 10 Y at 3.52 to 3.75 Å", "Pt": "8 Y (4 at 2.89, 2 at 2.91 and 2 at 3.37 Å)"}, "shortest_distances_of_other_pairs_Å": {"Pt–Pt": 3.75}, "lowest_mixture_of_other_formulas": [{"formula": "Y5Pt2", "space_group": "C2/c", "share_of_atoms": 0.875, "formation_energy_eV_per_atom": -0.857, "structure_is_from": "Alexandria"}, {"formula": "Y", "share_of_atoms": 0.125}], "energy_above_that_mixture_meV_per_atom": 30}, "notes_on_the_results": {"notes": ["The crystal lies 37 meV per atom above another structure of this formula, one from the Materials Project in space group Pnma. That structure has a formation energy of −0.756 eV per atom and 28.1 Å³ per atom, and is listed with 16 atoms in its primitive cell. On its own mesh of k-points, that structure's gap is zero in r²SCAN. The Materials Project or the COD lists a sample in that space group.", "The magnetic order is undecided, since the lowest states are too close to rank with confidence."]}, "run_times": {"relaxation_and_ground_state": ["The learned potential PET-MAD, first guess at the structure, which DFT may not use (8 atoms): 15 s on 4 vCPUs (AMD EPYC).", "r²SCAN single point, 6 runs (8 atoms): from 10 s (180 k-points, light settings) to 92 s (180 k-points, spin-polarised, light settings) on 4 vCPUs (Intel Xeon), summing to 3.9 min.", "r²SCAN single point, 12 runs (spin-polarised): from 13 s (16 atoms, 90 k-points, light settings) to 1.9 min (32 atoms, 80 k-points, light settings) on 16 vCPUs, summing to 8.3 min.", "r²SCAN relaxation, 2 runs (spin-polarised, 5 steps): 20 s (8 atoms, 160 k-points) and 22 s (16 atoms, 84 k-points) on 16 vCPUs.", "r²SCAN single point with band energies (8 atoms, 432 k-points, bands at 187 k-points, spin-polarised): 41 s on 16 vCPUs (Intel Xeon).", "r²SCAN single point with density of states (8 atoms, 96 k-points, 768-point k-mesh for the density of states, spin-polarised): 16 s on 16 vCPUs (AMD EPYC).", "r²SCAN+SOC single point with density of states (8 atoms, 96 k-points, 768-point k-mesh for the density of states): 48 s on 16 vCPUs (AMD EPYC).", "Together these used 3.2 vCPU-hours."]}}